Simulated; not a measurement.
{"formula": "GdPdPtIn", "space_group": "P6_3mc", "property": "optical response and colour of a metal", "method": {"name": "r²SCAN", "program": "dft", "known_error": "In our tests on 21 metals, its reflectance near 633 nm missed the measured one by 4 percentage points in the median, but by 19 to 28 in copper, TiN and AuAl₂, and in an earlier test by 38 in VN."}, "notes": ["The spectrum is that of independent particles, without local fields or spin–orbit coupling. The free electrons' damping isn't calculated, but taken as 0.1 eV. The transitions between bands are smeared by 0.1 eV, and their lifetimes, which would smooth peaks and dips, are left out.", "A reflectance is a flat surface's at normal incidence, and the colour is that of its mirror reflection in daylight. They and ε are means over polarisations. The film is free-standing and has that mean ε, and the sunlight is AM1.5G. The sphere is far smaller than the wavelength, and a value for a range is a mean over photon energy. The dip is the lowest clear local minimum from 390 to 750 nm, and its place is only rough.", "These are the figures of the magnetic order that is given, and can change much with that order. The plasma energy and colour can be far off if the moments are false. r²SCAN misplaces the f levels of Gd, so the transitions from or to them are unreliable.", "The lowest plasmon is taken as the first energy at which ε₁ rises through zero with an ε₂ under 2, or under 5 if that zero is sharp. The strongest peak of energy loss can lie far higher. Over 8 eV ε₁ often grazes zero, so the plasmon can be many eV wide, and another zero could have counted. Its energy hasn't been tested against measurement.", "The remaining notes are on the crystal's structure and ground state.", "r²SCAN can choose the wrong magnetic order in a metal."], "caution": "The crystal's structure or ground state is in some doubt; see the notes after the results.", "structure": {"cell": {"a": 4.577, "c": 9.035}, "sites": [["Gd", "2b", "1/3", "2/3", 0], ["Pd", "2b", "1/3", "2/3", 0.3356], ["Pt", "2b", "1/3", "2/3", 0.6611], ["In", "2a", 0, 0, 0.2457]], "relaxed_in": "r²SCAN", "starting_structure": "a calculated one from the Open Quantum Materials Database"}, "values": {"unscreened_plasma_energy_of_free_electrons_eV": 4.78, "least_unscreened_plasma_energy_over_polarisations_eV": 4.1, "polarisation_of_plasmon_and_onset": "across c", "lowest_plasmon_eV": 12.0, "interband_onset_eV": null, "reflectance_percent": {"450 nm": 40, "550 nm": 41, "633 nm": 53, "650 nm": 55}, "permittivity_at_633_nm": {"ε1": -3.7, "ε2": 9.3}, "dip_in_reflectance": {"wavelength_nm": 430, "reflectance_percent": 39}, "interband_ε2": {"0.5 eV": 93, "0.75 eV": 48, "1 eV": 26, "1.25 eV": 19, "1.5 eV": 12, "2 eV": 8.8, "3 eV": 10, "5 eV": 7.9}, "plasmonic_quality_−ε1/ε2_at_633_nm": 0.4, "colour_CIELAB": {"L*": 72, "a*": 6, "b*": 4, "C*": 7}, "sunlight_absorbed_by_an_opaque_piece_percent": 39, "daylight_through_a_10_nm_film_percent": 42, "width_of_hyperbolic_range_eV": 0.0, "absorption_of_a_small_sphere_in_water_um2_per_um3": {"400 to 700 nm": 23, "700 to 1350 nm": 6.0}, "mean_interband_ε2_from_800_to_2500_nm": 35}, "ground_state": {"method": "r²SCAN", "program": "dft", "energy_above_hull_meV_per_atom": 0, "magnetic_order": "ferromagnetic", "kind_of_order_is_decided_in_this_method": false}, "notes_on_the_results": {"notes": ["The free electrons' plasma energy is 4.78 eV (5.1 across c and 4.1 along c). The plasmon is given for light polarised across c, where the crystal conducts best. That polarisation's ε₁ first rises through zero at 2.28 eV, but with an ε₂ of 8.7 that is too damped to count as a plasmon. The lowest zero that is sharp, or has little loss, is the plasmon at 12.00 eV.", "Up to 8 eV, the mean ε₂ of the transitions between bands has a local peak of 11 at 3.2 eV. For light polarised across c, the ε₂ of the transitions between bands is already over 1 at 0.3 eV, the lowest energy that is looked at, so no onset is given. A clear window, in which it stays under 1 just above the plasmon, is looked for only where the plasmon lies under 5 eV.", "At 633 nm, depending on the polarisation, it reflects 55% across c and 47% along c, a contrast of 8 points.", "The absorption of a small sphere of it in water has no strong, clear peak between 0.5 and 5 eV, but rises to 57 μm² per μm³ by 5 eV. The sphere's plasmon needs ε₁ near −3.5 and a small ε₂.", "From 5.76 eV to 7.15 eV, ε₁ is negative for one polarisation and positive for another, and that is the widest of several such stretches. But to count as hyperbolic it has to be larger in size than ε₂ in both, and no such range is 0.05 eV wide. Within that stretch it comes nearest at 6.04 eV, where ε is −1.9 + 5.7i across c and 0.60 + 5.6i along c.", "The remaining notes are on the crystal's structure and ground state.", "The magnetic order is undecided, since the lowest states are too close to rank with confidence."]}, "run_times": {"this_property": ["r²SCAN single point with independent-particle optics (8 atoms, 864 k-points, 168 bands, k·p interpolation between the k-points, spin-polarised): 8.6 min on 4 vCPUs (Intel Xeon)."]}}